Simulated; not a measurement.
{"material": "P6₃/mmc Cr₂AlC(0001) on Cmcm ZrSi₂(021)", "family": "joints between two conductors", "design": {"substrate": "ZrSi2", "film": "Cr2AlC", "fit": 1}, "method": "One abrupt interface between two stoichiometric slabs in vacuum, at 0 K, with the film strained to the substrate. Each crystal was relaxed beforehand in r²SCAN+rVV10 in VASP. The learned potential PET-MAD ranked its faces and endings, and with D3 chose the arrangement, and but for a ferromagnet set the film's thinning and inner displacements and each slab's far face, which DFT holds as they are. r²SCAN+rVV10 in our DFT code (PAW, 480 eV, dipole correction) relaxed up to 6 Å on each side of the interface, and the same atoms of each slab alone, for up to three pairs of endings. The values are those of the pair with the highest work of separation less what its two cuts cost in the potential.", "check_against_measurements": {"summary": "The works were compared with published values for 30 pairs. The 6 pairs of solid elements, whose values rest on estimated surface energies, were 0.27 J/m² off (root mean square), but the 24 of a metal on a carbide, nitride or boride, mostly measured as liquid drops and then raised by 28% (the median by which the solid metals' calculated surface energies exceed their liquids' measured surface tensions), were 1.3 J/m² too high on average, and their differences hardly beat predicting none (1.15 against 1.26 J/m²). The work functions of 41 faces, nearly all of elements, were 0.31 eV off, and 0.11 eV too low on average. Works between other compounds, and the distance, are unchecked. About a fifth of the library was added after this comparison: most of its magnets, ordered alloys and semimetals, every crystal of over 24 atoms, and those with Pr, Nd or a noble gas.", "properties": {"work of separation": {"bar": "missed, with an error in a change of 1.18 J/m², against a bar of 0.45 and 1.44 for predicting no change", "least_change_taken_as_resolved": "1.45 J/m²"}, "contact potential": {"bar": "missed, with an error in a change of 0.41 eV, against a bar of 0.30 and 0.82 for predicting no change", "least_change_taken_as_resolved": "0.45 eV"}}}, "warnings": ["Nothing tests whether the two crystals would react, or whether this interface could be grown. Other faces, endings or oxygen contents can give very different values."], "substrate": {"formula": "ZrSi2", "space_group": "Cmcm", "lattice_lengths_A": [3.682, 14.811, 3.664], "face": "(021)", "cells_in_the_ending": 1, "outer_planes_before_relaxing": "Si, Si at 0.3 Å, Zr₂ at 1.2 Å, Si at 2.0 Å", "bare_work_function_eV": 4.88}, "film": {"formula": "Cr2AlC", "space_group": "P6_3/mmc", "lattice_lengths_A": [2.824, 2.824, 12.603], "face": "(0001)", "cells_in_the_ending": 1, "outer_planes_before_relaxing": "Cr, C at 1.1 Å, Cr at 2.1 Å", "bare_work_function_eV": 4.76}, "fit": "9 cells of Cr₂AlC(0001) on 2 of ZrSi₂(021), with [5-4-10] along [100], in 60.8 Å² and 120 atoms; the film is strained by +0.6% and −2.7% in the plane and +0.5% along its normal", "values": {"work_of_separation_J_per_m2": 4.45, "shortest_distance_across_A": 2.24, "contact_potential_eV": -0.12}, "standard_errors": {}, "definitions": {"work_of_separation_J_per_m2": "The energy to part the interface into two relaxed slabs, with the film still strained.", "shortest_distance_across_A": "The shortest distance between an atom of the substrate and one of the film.", "contact_potential_eV": "The film's work function less the substrate's, on the bare faces that join."}, "search": ["the learned potential PET-MAD, with D3's dispersion, relaxed 32 placings of 2 pairs of endings, and has a work of separation of 4.51 J/m² for this one", "ZrSi₂ ends, before relaxing and in one cell of its face, in Si, Si at 0.3 Å, Zr₂ at 1.2 Å, Si at 2.0 Å", "Cr₂AlC ends, before relaxing and in one cell of its face, in Cr, C at 1.1 Å, Cr at 2.1 Å"], "other_endings": [], "bonding": "shortest distance across 2.24 Å (Cr–Si, the film's atom first); contacts within 1.17 times their covalent radii and 0.7 Å of both atoms' shortest: Cr–Si 18.1 per nm² at 2.24–2.57 Å, Cr–Zr 1.6 per nm² at 2.88 Å", "structure": {"cell_A": [[-7.364, 0.0, 0.0], [1.841, -8.262, 0.0], [0.0, 0.0, 38.4]], "symbols": "Si Si Zr Zr Si Si Si Si Zr Zr Si Si Si Si Zr Zr Si Si Si Si Zr Zr Si Si Si Si Zr Zr Si Si Si Si Zr Zr Si Si Si Si Zr Zr Si Si Si Si Zr Zr Si Si Al Cr C Cr Al Cr C Cr Al Cr C Cr Al Cr C Cr Al Cr C Cr Al Cr C Cr Al Cr C Cr Al Cr C Cr Al Cr C Cr Al Cr C Cr Al Cr C Cr Al Cr C Cr Al Cr C Cr Al Cr C Cr Al Cr C Cr Al Cr C Cr Al Cr C Cr Al Cr C Cr", "substrate_atoms": 48, "positions_from_the_learned_potential_A": [[0.0, -3.34, 6.95], [0.0, -7.18, 7.42], [-5.52, -1.56, 8.03], [-5.52, -5.12, 8.19], [-5.52, -7.87, 8.89], [0.0, -3.14, 9.27], [-0.0, -5.35, 10.2], [-5.52, -0.49, 10.63], [-5.52, -3.21, 11.29], [-5.52, -6.83, 11.55], [0.0, -1.29, 12.22], [0.0, -4.73, 12.57], [-0.0, -6.92, 13.52], [-5.52, -2.1, 13.87], [-5.52, -4.84, 14.56], [-0.0, -0.18, 14.8], [0.01, -2.92, 15.51], [0.02, -6.34, 15.88], [-5.55, -0.28, 16.74], [-5.52, -3.74, 17.16], [-5.49, -6.45, 17.91], [-0.03, -1.85, 18.11], [0.0, -4.53, 18.7], [-0.04, -8.16, 19.0], [-3.68, -3.34, 6.95], [-3.68, -7.18, 7.42], [-1.84, -1.56, 8.03], [-1.84, -5.12, 8.19], [-1.84, -7.87, 8.89], [-3.68, -3.14, 9.27], [-3.68, -5.35, 10.2], [-1.84, -0.49, 10.63], [-1.84, -3.21, 11.29], [-1.84, -6.83, 11.55], [-3.68, -1.29, 12.22], [-3.68, -4.73, 12.57], [-3.68, -6.92, 13.52], [-1.84, -2.1, 13.87], [-1.84, -4.84, 14.55], [-3.68, -0.18, 14.81], [-3.68, -2.92, 15.48], [-3.69, -6.31, 15.88], [-1.83, -0.31, 16.75], [-1.84, -3.72, 17.08], [-1.83, -6.48, 17.85], [-3.73, -1.8, 18.03], [-3.49, -4.42, 18.79], [-5.51, -0.02, 19.01], [-6.74, -0.46, 31.45], [-5.65, -1.69, 29.27], [-5.18, -0.15, 28.2], [-6.75, -0.45, 27.11], [-5.67, -1.67, 25.01], [-6.76, -0.43, 22.94], [-5.19, -0.14, 21.87], [-5.67, -1.64, 20.75], [-6.13, -3.22, 31.45], [-5.04, -4.44, 29.27], [-4.57, -2.91, 28.2], [-6.14, -3.21, 27.11], [-5.06, -4.43, 25.01], [-6.1, -3.21, 22.9], [-4.56, -2.91, 21.75], [-5.06, -4.47, 20.68], [-1.42, -2.3, 31.45], [-0.33, -3.53, 29.27], [0.14, -1.99, 28.2], [-1.44, -2.29, 27.11], [-0.35, -3.51, 25.0], [-1.45, -2.3, 22.92], [0.17, -1.99, 21.9], [-0.29, -3.48, 20.79], [-4.08, -1.38, 31.45], [-2.99, -2.61, 29.27], [-2.52, -1.07, 28.2], [-4.09, -1.37, 27.11], [-3.02, -2.59, 25.01], [-4.08, -1.38, 22.88], [-2.53, -1.09, 21.8], [-3.0, -2.66, 20.68], [-5.52, -5.97, 31.45], [-4.42, -7.2, 29.27], [-3.95, -5.66, 28.2], [-5.53, -5.96, 27.11], [-4.44, -7.17, 25.01], [-5.56, -5.94, 22.89], [-3.95, -5.63, 21.81], [-4.45, -7.16, 20.81], [-0.81, -5.05, 31.45], [0.28, -6.28, 29.27], [0.75, -4.74, 28.2], [-0.82, -5.04, 27.11], [0.26, -6.26, 25.0], [-0.82, -5.06, 22.88], [0.74, -4.74, 21.81], [0.26, -6.26, 20.57], [-3.47, -4.13, 31.45], [-2.38, -5.36, 29.27], [-1.91, -3.83, 28.2], [-3.48, -4.13, 27.11], [-2.4, -5.34, 25.0], [-3.49, -4.11, 22.88], [-1.89, -3.82, 21.79], [-2.37, -5.33, 20.71], [-0.2, -7.81, 31.45], [-0.95, -0.77, 29.27], [1.37, -7.5, 28.2], [-0.21, -7.8, 27.11], [-0.98, -0.75, 25.01], [-0.24, -7.78, 22.87], [1.34, -7.48, 21.81], [-0.92, -0.81, 20.82], [-2.86, -6.89, 31.45], [-1.77, -8.12, 29.27], [-1.29, -6.58, 28.2], [-2.87, -6.88, 27.11], [-1.79, -8.09, 25.0], [-2.84, -6.86, 22.89], [-1.29, -6.59, 21.74], [-1.79, -8.14, 20.66]], "relaxed_positions_A": [[0.0, -3.34, 6.95], [0.0, -7.18, 7.42], [-5.52, -1.56, 8.03], [-5.52, -5.12, 8.19], [-5.52, -7.87, 8.89], [0.0, -3.14, 9.27], [-0.0, -5.35, 10.2], [-5.52, -0.49, 10.63], [-5.52, -3.21, 11.29], [-5.52, -6.83, 11.55], [0.0, -1.29, 12.22], [0.0, -4.73, 12.57], [0.0, -6.92, 13.52], [-5.52, -2.1, 13.87], [-5.51, -4.83, 14.57], [-0.0, -0.16, 14.81], [0.01, -2.91, 15.51], [0.02, -6.33, 15.88], [-5.54, -0.26, 16.77], [-5.51, -3.75, 17.21], [-5.49, -6.44, 17.94], [-0.02, -1.81, 18.14], [0.04, -4.53, 18.78], [-0.03, -8.11, 19.04], [-3.68, -3.34, 6.95], [-3.68, -7.18, 7.42], [-1.84, -1.56, 8.03], [-1.84, -5.12, 8.19], [-1.84, -7.87, 8.89], [-3.68, -3.14, 9.27], [-3.68, -5.35, 10.2], [-1.84, -0.49, 10.63], [-1.84, -3.21, 11.29], [-1.84, -6.83, 11.55], [-3.68, -1.29, 12.22], [-3.68, -4.73, 12.57], [-3.68, -6.92, 13.52], [-1.84, -2.1, 13.87], [-1.83, -4.84, 14.55], [-3.69, -0.16, 14.81], [-3.66, -2.91, 15.49], [-3.68, -6.32, 15.88], [-1.82, -0.29, 16.79], [-1.82, -3.73, 17.13], [-1.82, -6.47, 17.88], [-3.71, -1.78, 18.08], [-3.5, -4.38, 18.85], [-5.5, -0.0, 19.05], [-6.8, -0.48, 31.44], [-5.7, -1.71, 29.26], [-5.23, -0.17, 28.19], [-6.81, -0.48, 27.1], [-5.73, -1.68, 25.02], [-6.81, -0.46, 22.97], [-5.24, -0.17, 21.9], [-5.72, -1.64, 20.78], [-6.18, -3.24, 31.44], [-5.09, -4.46, 29.26], [-4.62, -2.93, 28.19], [-6.19, -3.23, 27.1], [-5.12, -4.44, 25.02], [-6.16, -3.23, 22.93], [-4.62, -2.93, 21.79], [-5.11, -4.49, 20.74], [-1.48, -2.32, 31.44], [-0.39, -3.55, 29.26], [0.09, -2.01, 28.19], [-1.49, -2.31, 27.1], [-0.41, -3.52, 25.01], [-1.51, -2.32, 22.94], [0.11, -2.01, 21.91], [-0.36, -3.51, 20.84], [-4.14, -1.4, 31.44], [-3.04, -2.63, 29.26], [-2.57, -1.09, 28.19], [-4.15, -1.39, 27.1], [-3.08, -2.6, 25.02], [-4.13, -1.4, 22.91], [-2.58, -1.11, 21.82], [-3.07, -2.69, 20.73], [-5.57, -5.99, 31.44], [-4.48, -7.22, 29.26], [-4.0, -5.68, 28.19], [-5.58, -5.98, 27.1], [-4.5, -7.18, 25.02], [-5.61, -5.97, 22.92], [-4.01, -5.66, 21.84], [-4.5, -7.2, 20.87], [-0.86, -5.07, 31.44], [0.23, -6.3, 29.26], [0.7, -4.77, 28.19], [-0.87, -5.07, 27.1], [0.19, -6.28, 25.01], [-0.88, -5.09, 22.91], [0.69, -4.76, 21.85], [0.21, -6.28, 20.66], [-3.52, -4.16, 31.44], [-2.43, -5.38, 29.26], [-1.96, -3.85, 28.19], [-3.53, -4.15, 27.1], [-2.46, -5.35, 25.01], [-3.54, -4.14, 22.92], [-1.96, -3.86, 21.83], [-2.45, -5.36, 20.77], [-0.25, -7.83, 31.44], [-1.0, -0.79, 29.26], [1.31, -7.52, 28.19], [-0.26, -7.82, 27.1], [-1.04, -0.76, 25.02], [-0.29, -7.81, 22.91], [1.29, -7.51, 21.86], [-0.98, -0.81, 20.86], [-2.91, -6.91, 31.44], [-1.82, -8.14, 29.26], [-1.35, -6.6, 28.19], [-2.92, -6.9, 27.1], [-1.85, -8.11, 25.01], [-2.9, -6.89, 22.93], [-1.34, -6.61, 21.78], [-1.82, -8.14, 20.7]], "largest_force_eV_per_A": 0.067}, "run_times": ["structure search with the learned potential PET-MAD and D3 (120 atoms): 185 s on 16 vCPUs (AMD EPYC).", "r²SCAN+rVV10 relaxation of a slab in our DFT code, 3 runs (48 to 120 atoms): 35 to 138 s each on 16 vCPUs (AMD EPYC).", "r²SCAN+rVV10 single point of a slab in our DFT code, 3 runs (48 to 120 atoms): 50 to 194 s each on 16 vCPUs (AMD EPYC, Intel Xeon)."]}